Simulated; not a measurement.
{"film": "amorphous In–Ga–Zn oxide (In:Ga:Zn = 2:1:2)", "defect": "an oxygen vacancy", "series": "Oxygen vacancies in amorphous In–Ga–Zn oxide (In:Ga:Zn = 2:1:2), from site to site", "method": "Plane-wave PAW DFT in our DFT code, at the one k-point (¼, ¼, ¼) and at the film's own fixed lattice. r²SCAN found the structures, with the middle of a smooth cutoff at 330 eV in the searches and then at 540 eV. HSE06, DD-PBE0 and HISS are single points at those structures, at 510 eV. DD-PBE0 has 1/ε∞ = 0.265 of exact exchange, by the film's calculated ε∞, and HISS is a double range-separated hybrid. An even number of electrons was relaxed without spin, and then tested for a lower magnetic state in r²SCAN, but in the hybrids only at saddles with a narrow gap. \"HSE06, relaxed\" is no single point, but has each structure converged again in HSE06. At each charge DFT relaxed starting structures about the site, and for a full shell that stayed there a learned potential proposed more. The lowest form at the site was taken, which needn't be the lowest in the cell. Where hops were searched, it then settled, step by step, into any lower minimum that it reaches with its electrons kept, either over less than 0.2 eV or, if that minimum is no hop away, by a way no higher than its lowest hop. Values are for the settled form unless they say otherwise. A vacancy lies at that O site of the perfect film which is left over when all O are matched to those by the least movement, so it can move while trapped electrons stay on some of the same metals. An ionised one often settles at another site, and its main level then includes that move. Annealing, which wasn't done, would let an ionised one find lower sites and the glass close up further about it, and so raise its levels. A formation energy has the Fermi level at the conduction edge, counts O from ½O₂ and H from ½H₂ at rest, and has Kumagai and Oba's correction for a charge's images. A level (q/q′) is the Fermi level at which those charges tie. Levels are counted from the same method's conduction edge in the perfect cell, with its atoms at rest, so a negative one is in the gap and a positive one in the band. That edge is at Γ, from a 2×2×2 mesh. Electrons that spread over more than a quarter of the atoms are the band's, and give no value. Atoms' shares and charges, lengths and harmonic wavenumbers are r²SCAN's. A free energy adds the ideal gas and three modes for each atom that comes or goes, and no other change in the film's vibrations or edges. To see whether the glass itself had relaxed, each full shell's form was undone, with any missing O put back in the best of up to 25 holes. A form one hop away wasn't, and may include such a gain. It's the end of one of the lowest few hops, and others may end lower. In, Ga and Zn count as bonded to O within 2.65, 2.35 and 2.5 Å, and to H within 2.45, 2.2 and 2.25. A bond to O is broken or made if it passes that by 0.15 Å on both sides. Coordinates are in Å from the O, the vacant site, the H or the middle of two H.", "film's_making": "The film is modelled by 7 cubic, periodic and stoichiometric cells of 161 atoms, with no surface and no hydrogen of their own. A learned potential cooled each from a melt, at 10 K/ps from 1,900 to 700 K, at no pressure. 1 more of this film's cells was dropped for beginning to crystallise. r²SCAN relaxed the cells to zero pressure, though a cube keeps a shear stress of about 1 GPa, and aged them: it put a vacancy (neutral, and +2) or a proton at each O, or a hydride beside each metal atom, relaxed, undid that and relaxed again, and kept any form that was over 0.04 eV lower with no O–O or metal–metal bond. A wider search can still find lower ones. A sputtered or ALD film isn't made so, and its structure may differ.", "known_errors": "At 34 sites r²SCAN's search was repeated with twice the effort and another seed. Of their 60 forms, 49 kept their energy within 0.05 eV. Seven came out lower, by up to 0.4 eV (about 30% of r²SCAN's gap), and four higher, by up to 0.75. Forms in five compositions were relaxed again in cells eight times as large, in r²SCAN at the lower cutoff and with no new search. Some bare vacancies then gave their electrons to the band, and fell by 0.4 to 1.5 eV (30% of r²SCAN's gap or more), so the small cell can hold forms that a film wouldn't. They were all three neutral ones whose filled level lay within 0.3 eV of the conduction edge, three of 13 from there to 0.7, and seven of nine at +1 within 0.6, but none of 13 deeper forms. With electrons kept at the defect, 39 levels moved by 0.05 eV (root mean square; 4% of that gap), and 81 formation energies by 0.06, but 20 others, in which more than five atoms move over 0.5 Å, by 0.18 (15%). At the same structures, 16 r²SCAN levels differed in VASP by 0.04 eV, and 40 formation energies by 0.07 (root mean squares; 3 and 5% of the gap). From each method's conduction edge, 29 levels lay on average 0.57 eV higher in r²SCAN than in the RPA with G₀W₀'s edge, and 0.40 higher in HSE06 (19 and 14% of G₀W₀'s gap). DD-PBE0's and HISS's differed from the RPA's by 2 and 5% of it (root mean squares), though their gaps are 17% wider. Where the ionised vacancy barely stays at its site, how far it settles depends on the search. ", "lab_check": "We found no measured thermodynamic level or formation energy of this defect in an amorphous film, so those and their trends with composition are unchecked. In crystalline ZnO, each method makes the vacancy deep, with no stable +1 charge, as is observed. Its filled level's depth there was 32% (1.0 eV) less than its absorption peak's energy in HSE06, which misses our bar of 0.8 eV, and 9 to 11% less in DD-PBE0 and HISS. With no bar set, 53 neutral vacancies' filled levels in amorphous InGaZnO₄ were compared with the mean optical depths of states in two sorts of transistor, which were put down to vacancies only by comparison with DFT. On average HSE06's were 17 and 31% too shallow, DD-PBE0's 36 and 13% too deep, and HISS's within 15%. HSE06's gap of amorphous InGaZnO₄ is 21% under measured ones, and DD-PBE0's and HISS's are 8 to 9% over.", "cell": {"atoms": "In28 Ga14 Zn28 O91", "side_Å": 12.69, "film's_density_g/cm³": 6.03}, "site": "cell 7, site 105 (In2Zn), an O that was chosen at random, apart from its cell's others", "that_O_in_the_perfect_film": {"its_metals_(and_how_many_O_each_has)": "Zn at 1.98 Å (4 O), In at 2.08 Å (5 O), In at 2.09 Å (6 O)", "Bader_charge_e": -1.29, "electron's_potential_energy_over_the_mean_at_O_eV": 0.25, "atoms_within_3.5_Å_xyz": "O 0.00 0.00 0.00; Zn -1.04 0.06 1.68; In 2.06 0.13 -0.23; In -1.43 -0.74 -1.34; Zn -0.48 2.39 -0.79; O -2.02 1.32 -1.35; O -2.65 -0.63 0.72; O 1.54 2.30 -0.66; O 2.06 -2.03 0.44; O 0.02 -0.89 2.90; O 0.20 -2.52 -1.88; O -1.97 1.77 1.92; Zn 0.94 -2.34 2.11; O 2.48 -0.32 -2.22; O -0.43 -0.36 -3.32; Ga 1.14 -1.30 -2.98"}, "cell's_gap_eV": {"r²SCAN": 1.11, "HSE06": 2.23, "DD-PBE0": 3.07, "HISS": 3.14, "HSE06, relaxed": 2.27}, "calculated_static_permittivity_in_the_correction": 13.2, "charges": [{"charge": "+2", "starting_structures": "27, of which 1 went to another place or bonding", "film's_change": {"furthest_move": "In by 0.84 Å", "move_over_0.5_Å": "2 In, 1 Zn and 4 O", "bonds_broken": "1 In–O and 2 Zn–O", "bonds_made": "5 In–O and 1 Ga–O"}, "atoms_within_3.5_Å_xyz": "In -1.54 -0.84 -1.46; O 1.54 1.80 -0.28; O -1.73 1.24 -1.22; Zn -0.19 2.46 -0.84; O -2.49 -0.67 0.68; Zn -1.58 0.09 2.27; O 2.01 -1.90 0.55; O 0.13 -2.27 -1.69; In 2.88 0.12 -0.38; O -0.15 -0.85 2.94; Zn 0.76 -2.31 2.12; O -0.45 -0.35 -3.33; Ga 1.12 -1.26 -2.97; O 2.55 -0.30 -2.36", "formation_energy_eV": {"r²SCAN": 2.74, "HSE06": 2.94, "DD-PBE0": 3.7, "HISS": 4.08, "HSE06, relaxed": 2.99}, "of_which_the_images'_correction_in_r²SCAN_eV": 0.4, "a_lower_form_one_hop_away": {"hop": "the vacancy moves", "barrier_in_r²SCAN_eV": 0.65, "formation_energy_eV": {"r²SCAN": 2.12, "HSE06": 2.26, "DD-PBE0": 3.0, "HISS": 3.2, "HSE06, relaxed": 2.33}}}, {"charge": "+1", "starting_structures": "11, of which 11 gave electrons to the conduction band", "no_form": "r²SCAN found none here, and the hybrids weren't tried."}, {"charge": "0", "starting_structures": "34, of which 6 gave electrons to the conduction band", "trapped_electrons": {"of_the_highest_filled_level": "In with 4 O has 32% (and gains 0.89 e), Zn with 3 O has 6% (and gains 0.09 e)", "closest_of_those_metals": "In–Zn at 3.12 Å, against 3.15 in the perfect film"}, "film's_change": {"furthest_move": "In by 0.76 Å", "move_over_0.5_Å": "3 In and 3 O", "bonds_broken": "3 In–O", "bonds_made": "4 In–O"}, "atoms_within_3.5_Å_xyz": "In -1.25 -0.73 -1.21; Zn -1.43 -0.01 1.82; O 1.49 1.90 -0.30; Zn -0.30 2.48 -0.75; O -1.82 1.40 -1.37; In 2.70 0.11 -0.38; O 1.98 -1.95 0.47; O -0.14 -0.89 2.85; Zn 0.76 -2.33 2.08; O -3.10 -0.37 1.01; O -1.59 1.80 2.31; O 0.34 -2.66 -2.05; O -0.40 -0.37 -3.36; O 2.52 -0.35 -2.38", "trapped_electrons'_Kohn–Sham_level_eV": {"r²SCAN": -0.06, "HSE06": -0.46, "DD-PBE0": -1.17, "HISS": -0.78, "HSE06, relaxed": -0.79}, "formation_energy_eV": {"r²SCAN": 3.45, "HSE06": 3.14, "DD-PBE0": 3.17, "HISS": 3.41, "HSE06, relaxed": 3.08}, "a_lower_form_one_hop_away": {"hop": "the vacancy moves", "barrier_in_r²SCAN_eV": 1.33, "formation_energy_eV": {"r²SCAN": 3.13, "HSE06": 3.01, "DD-PBE0": 3.05, "HISS": 3.44}}}], "level_(+2/0)_from_the_conduction_edge_eV": {"r²SCAN": 0.36, "HSE06": 0.1, "DD-PBE0": -0.26, "HISS": -0.33, "HSE06, relaxed": 0.05}, "that_level_with_the_lower_forms_one_hop_away_eV": {"r²SCAN": 0.51, "HSE06": 0.38, "DD-PBE0": 0.03, "HISS": 0.12}, "stable_charge_at_the_conduction_edge,_before_any_hop": {"r²SCAN": "+2", "HSE06": "+2", "DD-PBE0": "0", "HISS": "0", "HSE06, relaxed": "+2"}, "those_methods_agree_on_it": false, "notes": ["At charge 0, in r²SCAN, the highest filled level lies over the conduction edge or within 0.3 eV of it, so in a larger cell the band may take its electrons.", "At charge 0, r²SCAN's search found a way under 0.2 eV high on which it gives electrons to the conduction band.", "In DD-PBE0 and HISS, the other charge is the stable one after that hop."], "note_on_the_runs": "A run of rough relaxations has up to four, with the time of all and the steps of the longest.", "run_times": ["rough r²SCAN relaxations of a search, in our DFT code, 40 runs (160 to 161 atoms): 71 to 692 s each on 8 vCPUs (AMD EPYC).", "relaxations with a learned potential, and not DFT, 2 runs (160 atoms): 7 to 8 s each on one shared H100.", "r²SCAN relaxation and single point, in our DFT code, 3 runs (160 to 161 atoms): 139 to 149 s each on 8 vCPUs (AMD EPYC).", "single points in HSE06, DD-PBE0, HISS, with the search for lower states, in our DFT code, 3 runs (160 to 161 atoms): 35 to 41 s each on one H200.", "HSE06 relaxation and single point, in our DFT code, 3 runs (160 to 161 atoms): 19 to 21 s each on one H200.", "rough r²SCAN relaxations of a search, in our DFT code, 8 runs (160 atoms): 216 to 360 s each on 4 vCPUs (AMD EPYC, Intel Xeon).", "the molecule O₂ in each method, in our DFT code (2 atoms): 48 s on one H200.", "r²SCAN force constants by finite differences, in our DFT code (161 atoms): 175 s on 8 vCPUs (AMD EPYC).", "rough r²SCAN relaxations of a search, in our DFT code (161 atoms): 15 s on one H100.", "r²SCAN relaxation and single point, in our DFT code (161 atoms): 20 s on one H200.", "single points in r²SCAN, HSE06, DD-PBE0, HISS, with the search for lower states, in our DFT code (161 atoms): 128 s on one H200.", "single points in HSE06, with the search for lower states, in our DFT code (161 atoms): 36 s on one H200."]}